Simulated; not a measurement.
{"formula": "RbNbO3", "space_group": "P4mm", "property": "point defect", "of": {"defect": "Hf on Nb's site"}, "method": {"name": "r²SCAN supercell at one k-point, searched from several starting structures in PBEsol, relaxed in VASP, given its energies by single points in our DFT code, corrected for its size, and set against HSE06's band edges", "program": "VASP 6.6.1 for the supercells' structures, with our DFT code for their energies, our DFT code for the band edges and the permittivity, and pydefect 0.10.1 for the correction", "known_error": "Twenty-four acceptors' levels were 0.26 eV from measured ones on average, and mostly too deep; formation energies were 0.5 eV off for Schottky and Frenkel pairs, nearly all in halides, and a like calculation of neutral oxygen vacancies was 0.8 eV off. All those tests but the oxygen vacancies' had VASP's energies for the supercells, and not our DFT code's. The cells weren't relaxed again in our DFT code, which would usually change the energies only slightly."}, "notes": ["Charges from +1 to −1 were calculated, in a supercell of 50 atoms whose images lie 10.2 Å apart. There, at one mean-value k-point, away from Γ, VASP relaxed ten defect structures with PBEsol, and then, with r²SCAN, the best at each charge that the defect held. A relaxation stops, often at its first step in the second functional, once it is predicted to gain under 4 meV more in the first or 8 meV in the second, and that gain is counted. One that runs out of steps may have up to 50 meV left. The size correction (after Kumagai and Oba) uses a static permittivity of 6 to 42 by axis.", "Where Hf has a partly filled d or f shell, its levels are less sure, since r²SCAN misplaces such a shell.", "Only the nearest neighbours are listed, so longer bonds may be left out. In such a compound of Nb, HSE06's gap may be too wide as well as too narrow, and the levels' depths err with it. The edges' error also passes into the formation energies of charged states, and of those with a shallow or localised carrier.", "Spin–orbit coupling is left out, though it is strong in the 5d shell of Hf, so any level or spin that involves that shell is less sure.", "The remaining notes are on the crystal's structure and ground state.", "The measured crystal that matches it was made under high pressure, and may be only metastable at normal pressure.", "A real form can lie above another if it is made at high pressure or temperature. DFT can also misrank two forms, as r²SCAN puts rutile above anatase, and hcp Co above bcc.", "The gap in r²SCAN is typically 20 to 30% too narrow, by our tests."], "caution": "Some of these results are doubtful; see the notes after them.", "values": {"host_band_gap_eV": 3.06, "stable_charges": [-1], "further_charges_may_be_stable": true, "transition_levels": [], "formation_energy_with_fermi_level_at_valence_band_top_eV": {"-1": 2.08}, "formation_energy_with_fermi_level_in_mid_gap_eV": 0.55, "growth_for_these_energies": {"favours_the_defect": "most", "chemical_potentials_from_elements_at_0_K_eV": {"Hf": -9.21, "Nb": -8.13}, "in_equilibrium_with": ["O₂ gas at 1000 K and 1 bar", "solid Rb₃NbO₄ from Alexandria", "solid HfO₂ from the Materials Project"]}}, "structure": {"cell": {"a": 3.837, "c": 5.506}, "sites": [["Rb", "1a", 0, 0, 0], ["Nb", "1b", 0.5, 0.5, 0.5083], ["O", "1b", 0.5, 0.5, 0.1854], ["O", "2c", 0.5, 0, 0.5974]], "relaxed_in": "r²SCAN", "starting_structure": "a measured one from the Crystallography Open Database"}, "ground_state": {"method": "r²SCAN", "program": "our DFT code", "energy_above_hull_meV_per_atom": 19, "magnetic_order": "none"}, "notes_on_the_results": {"notes": ["Aligned by the mean electrostatic potential, HSE06's valence-band top lies 0.70 eV below r²SCAN's, and its conduction-band bottom 0.30 eV above r²SCAN's, whose gap is 2.07 eV with the supercell's settings. Unless it is said below, a deep level stays put while those edges move, so its depth changes by that edge's shift.", "The formation energies and levels are from single points in our DFT code with r²SCAN, at the same k-point, on the structures that VASP relaxed: the perfect cell's and the defect's at charges of +1 and −1, and also as the trapped hole distorts it. The elements' energies are our DFT code's too, as the chemical potentials are. The structures, the spins, the orbitals that decide which states count and the relaxation that follows a capture are VASP's. So are r²SCAN's own gap and band edges above, and the energy by which the perfect crystal traps a carrier, which therefore compares only roughly with the energies here.", "It isn't known whether the defect can turn positive.", "At a charge of −1, it has 5 O at 1.87 to 2.06 Å, where Nb had 5 O at 1.78 to 1.98 Å. At a charge of 0 the defect has the localised hole. 58% of its orbital is on one O, with 17% in all on two more O nearby. The first O's bond to Nb, of 1.93 Å, lengthens by 0.14 Å, its bond to Hf, of 2.06 Å, lengthens by 0.08 Å, and its 2 bonds to Rb, of 2.88 Å, lengthen by 0.01 Å.", "At a charge of +1 it or the atoms near it can rearrange, but the best such structure that was found misses being stable by 0.41 eV where it comes nearest: it has 6 O at 1.93 to 2.20 Å, where Nb had 5 O at 1.78 to 1.98 Å, and lies 1.0 Å off the site, and one O atom has moved 1.1 Å towards the defect's site, and two O have formed a bond of 1.51 Å.", "The following capture's numbers are only for information, and aren't settled, since the energy of one of its two charges isn't. At a charge of 0 the defect can capture an electron from the conduction-band bottom, which frees 2.57 eV. The atoms then move, by 2.6 amu^½ Å in mass-weighted distance, and give 1.16 eV to phonons, so the emission peaks at 1.41 eV. Of that relaxation, 0.41 eV is the correction for the cell's size, mostly for the ions' polarisation beyond it. The motion and its forces are only those within the cell. By the forces that set off that motion, the phonons' mean energy is 55 meV, and so the Huang–Rhys factor is 21. That makes the band 0.60 eV wide at half its height in the cold, and 0.67 eV at 300 K. The two states' parabolas cross 0.43 eV up, which is the classical barrier to capture without light. Any error in HSE06's gap passes into these energies.", "A hole traps itself beside it by 0.48 eV, and in the perfect crystal by 0.35 eV, both by VASP, so the defect hardly binds it, and the energy and levels at a charge of 0 aren't counted.", "These numbers aren't settled, and are only for information. With the Fermi level at the valence-band top, the formation energy came out at 2.00 eV at a charge of +1 and 1.58 eV at 0. A localised carrier's energy is from an orbital of the distorted cell without it, and moves with its band edge from r²SCAN to HSE06. Counted from the valence-band top, the runs put the level (0/−1) at 0.49 eV.", "O₂ is taken as no richer than at 1000 K and 1 bar, and all else is at 0 K. With the Fermi level less than 0.98 eV below the conduction-band bottom its energy is below zero, so it would form until it had pushed the Fermi level back.", "The remaining notes are on the crystal's structure and ground state.", "The crystal's relaxation moved far from the starting structure.", "Its volume ends 17% larger and its cell's c ends 28% longer than in the measured structure from which it began, which is beyond the usual error.", "The crystal lies 19 meV per atom above another structure of this formula, a measured one (COD 1530739) in space group P-1."]}, "run_times": {"this_property": ["Our DFT code, r²SCAN single point (5 atoms, 100 k-points): 6 s on 4 vCPUs (Intel Xeon).", "Our DFT code, HSE06 single point with band energies (5 atoms, 108 k-points, bands at 2 k-points): 11 s on 16 vCPUs (AMD EPYC).", "Our DFT code, r²SCAN single point with band energies (5 atoms, 216 k-points, bands at 4 k-points): 11 s on 4 vCPUs (Intel Xeon).", "Our DFT code, r²SCAN DFPT Γ-point phonons, permittivity and Born charges with their ground state (5 atoms, 100 k-points, further k-points of its own for the field's response): 63 s on 4 vCPUs (Intel Xeon).", "pydefect, finite-size charge corrections, 17 runs: 1 to 4 s each on 4 vCPUs, summing to 37 s.", "Our DFT code, r²SCAN single point, 4 runs (50 atoms, 1 k-point): from 14 s to 17 s (charged cell) on 4 vCPUs (Intel Xeon), summing to 61 s.", "Our DFT code, r²SCAN single point with band energies (5 atoms, 216 k-points, bands at 20 k-points): 18 s on 4 vCPUs (Intel Xeon).", "Its runs, timed or not, include those on the perfect crystal, and any on an element, but not those behind its hull of competing phases."]}}